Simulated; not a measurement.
{"formula": "MnFe2F8", "space_group": "I-42m", "property": "band gap and magnetic moments under pressure", "method": {"name": "r²SCAN+U (U = 1.7 eV on Mn and 2.5 eV on Fe), from cells of slightly less and more volume with the shape and atoms relaxed, at 0 K", "program": "dft", "known_error": "In our tests of r²SCAN on nine mostly stiff crystals without moments, the gap's dE/d ln V was on average 1.0 eV from the measured one and its dE/dP 7 meV per GPa, though a soft crystal's error per GPa can be many times that, and those tests say nothing of a magnet's slopes."}, "notes": ["The remaining notes are on the crystal's structure and ground state.", "In our tests on five chlorides and bromides, the gap in r²SCAN with a U was up to 1.5 eV too narrow. We have tested no fluoride, whose gap may be several eV too narrow.", "r²SCAN+U can choose the wrong magnetic order, or give one to a crystal that really has none."], "structure": {"cell": {"a": 4.698, "c": 11.343}, "sites": [["Mn", "2a", 0, 0, 0], ["Fe", "4e", 0, 0, 0.3206], ["F", "8i", 0.2042, 0.2042, 0.1896], ["F", "8i", 0.2171, 0.2171, 0.427]], "relaxed_in": "r²SCAN+U (U = 1.7 eV on Mn and 2.5 eV on Fe)", "starting_structure": "a calculated one from the Open Quantum Materials Database"}, "values": {"gap_slope_with_pressure_meV_per_GPa": -62.7, "gap_slope_with_log_volume_eV": 6.48, "least_direct_gap_slope_with_log_volume_eV": 6.45, "log_moment_slope_with_log_volume": 0.09, "hydrostatic_bulk_modulus_GPa": 103}, "ground_state": {"method": "r²SCAN+U", "program": "dft", "energy_above_hull_meV_per_atom": 31, "band_gap_eV": 2.47, "magnetic_order": "antiferromagnetic"}, "notes_on_the_results": {"notes": ["With 2% less and more volume (steps of 0.02 in ln V), and the shape and atoms relaxed, in the same magnetic order, the pressure changes by +2.18 and −1.95 GPa, which is a bulk modulus of 103 GPa. Each 1% of volume changes a by 0.17% and c by 0.67%.", "The r²SCAN+U gap changes by −129 meV when squeezed and by +130 meV when stretched, so dE/d ln V is 6.48 eV and dE/dP is −62.7 meV per GPa.", "The least direct gap changes by −128 meV when squeezed and by +130 meV when stretched, so its dE/d ln V is 6.45 eV and its dE/dP is −62.5 meV per GPa.", "The integral of the spin density's size, which is 1.29 μB per atom, changes by −0.19% when squeezed and by +0.18% when stretched, so d ln m/d ln V is 0.09.", "The remaining notes are on the crystal's structure and ground state.", "The crystal's relaxation began in space group I-4 with 11 atoms in the primitive cell, and ended within 0.03 Å of the higher symmetry of space group I-42m."]}, "run_times": {"this_property": ["r²SCAN+U relaxation in a fixed cell, 7 runs (22 atoms, 144 k-points, spin-polarised): from 12 s (2 steps) to 35 s (4 steps) on 16 vCPUs, summing to 2.4 min.", "r²SCAN+U single point with band energies, 3 runs (22 atoms, 144 k-points, bands at 24 k-points, spin-polarised): 13 to 15 s each on 16 vCPUs (AMD EPYC), summing to 43 s.", "Together these used 49 vCPU-minutes."]}}